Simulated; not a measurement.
{"formula": "V3OI7", "space_group": "P3m1", "property": "refractive index and optical absorption", "method": {"name": "r²SCAN+U+rVV10 by independent particles, moved to HSE06's gap, without excitons, local fields, phonons or spin–orbit coupling", "program": "dft", "known_error": "In our test on PbTe, whose gap spin–orbit coupling nearly closes, this method falsely made it a solar cell of 28% efficiency."}, "notes": ["Spin–orbit coupling, which is left out, may change the gap and this spectrum.", "HSE06 can hold up moments and open a false gap in a compound that is really a metal, as many with one d electron or a mixed valence are.", "The onsets share the error of HSE06's gap. In our tests on seven magnetic oxides of Ti or V, HSE06's gap was 0.9 to 2.2 eV wider than the measured one.", "The remaining notes are on the crystal's structure and ground state.", "The ground state's two gaps alone don't show whether spin–orbit coupling has inverted the bands.", "In our tests on five chlorides and bromides, the gap in r²SCAN with a U was up to 1.5 eV too narrow.", "With spin–orbit coupling a gap in r²SCAN+U+rVV10 is usually too narrow, unless the bands are inverted, so it needn't be nearer the real one than the gap without.", "r²SCAN+U+rVV10 can choose the wrong magnetic order, or give one to a crystal that really has none."], "caution": "Some of these results are doubtful; see the notes after them.", "structure": {"cell": {"a": 7.617, "c": 6.772}, "sites": [["V", "3d", 0.1444, 0.8556, 0], ["O", "1a", 0, 0, 0.076], ["I", "1b", "1/3", "2/3", 0.7747], ["I", "3d", 0.4996, 0.5004, 0.232], ["I", "3d", 0.8315, 0.1685, 0.7368]], "relaxed_in": "r²SCAN+U+rVV10 (U = 1 eV on V)", "starting_structure": "a calculated one from the Alexandria database"}, "values": {"refractive_index_at_long_wavelengths": 2.71, "electronic_permittivity": 7.32, "refractive_index_at_589_nm": 2.21, "refractive_index_at_589_nm_by_polarisation": {"across c": 2.1, "along c": 2.43}, "birefringence_at_long_wavelengths": 0.473, "birefringence_at_589_nm": 0.328, "abbe_number": null, "onset_of_direct_absorption_at_1_per_μm_eV": 1.26, "onset_above_band_gap_eV": 0.0, "onset_of_direct_absorption_at_10_per_μm_eV": 1.32, "direct_absorption_at_589_nm_per_μm": 9.3, "efficiency_of_an_ideal_solar_cell_0.5_μm_thick_by_direct_absorption_percent": 32.9}, "ground_state": {"method": "r²SCAN+U+rVV10", "program": "dft", "energy_above_hull_meV_per_atom": 123, "magnetic_order": "ferromagnetic", "kind_of_order_is_decided_in_this_method": false}, "notes_on_the_results": {"notes": ["Spin–orbit coupling takes much of r²SCAN+U+rVV10's gap, so this spectrum, which lacks it, may be far from the real one.", "Every transition is moved up by 0.80 eV, which makes the least direct gap 1.26 eV, as in HSE06. That is also its band gap.", "The transition across r²SCAN+U+rVV10's least direct gap, at Γ, is weak: its Kane energy 2|p|²/m is 0.34 eV, as a mean over polarisations (0.51 across c and 0.00 along c). Several states lie at each end, and the Kane energy is summed over those at one end. The first transition at that point whose mean Kane energy is 1 eV or more lies 1.56 eV higher. But absorption is strong just above that gap, so the transition across the least direct gap doesn't describe the edge.", "The polarisations' onsets lie close together: their spread, from where one reaches 1 per μm to where all do, is 0.06 eV.", "Up to 8 eV, the mean ε₂, smoothed by 0.1 eV, has peaks of 7.9 at 1.6 eV, 4.3 at 3.6 eV and 6.1 at 4.7 eV.", "Light of 589 nm lies above the direct gap, so the index there is the real part of a complex one, which we haven't tested and which can change fast with the wavelength. The mean index rises by 0.7030 from 656 to 486 nm, for an Abbe number of 1.7, which doesn't count, since the crystal absorbs at or near those wavelengths.", "Sunlight (AM1.5G) offers 37.1 mA/cm² above the band gap of 1.26 eV, of which a film 500 nm thick on a mirror, with no reflection at its front, absorbs 37.0. With only the radiative loss of a perfect absorber with that gap, a film's efficiency would be 32.9%. That is as uncertain as the absorption near the edge.", "The shift exceeds the gap that it corrects, so the strength of the absorption near the edge is uncertain. Where that absorption is strong, the index is uncertain too, even at long wavelengths. In a magnet one shift for all transitions is crude, and those within an ion's own shell, which colour many such crystals, are missing. Local fields would lower the index and the absorption most for light polarised perpendicular to its layers. In our tests on four layered semiconductors, that index less the one within the layers was 0.2 to 0.6 too high, so a large birefringence may be half the real one, and a small one many times too small or of the wrong sign. If p, d or f levels of I form a band edge, spin–orbit coupling mixes them, which can brighten a weak or forbidden transition, though not one that parity forbids.", "The remaining notes are on the crystal's structure and ground state.", "The magnetic order is undecided, since the lowest states are too close to rank with confidence."]}, "run_times": {"this_property": ["HSE06 single point with band energies (11 atoms, 3×3×3 k-mesh, bands at 5 k-points, spin-polarised): 1.8 min on 16 vCPUs (Intel Xeon).", "r²SCAN+U+rVV10 single point with independent-particle optics (11 atoms, 150 k-points, 160 bands, k·p interpolation between the k-points, spin-polarised): 60 s on 16 vCPUs (Intel Xeon).", "r²SCAN+U+rVV10 single point with independent-particle optics (11 atoms, 150 k-points, 1 k-point for the optics, 30 empty bands, spin-polarised): 91 s on 16 vCPUs (Intel Xeon).", "Together these used 70 vCPU-minutes."]}}